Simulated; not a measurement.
{"formula": "Ti2Ta4C3Sb3", "space_group": "C2/c", "property": "plasma frequency and Fermi velocity", "method": {"name": "r²SCAN", "program": "The DFT code and BoltzTraP2 26.3.1", "known_error": "In our tests on 28 metals, its plasma frequencies missed the measured ones by 13% in the median and were mostly too high, most of all in the magnets Fe and FeSn, at 1.7 and 2.6 times the measured."}, "notes": ["BoltzTraP2 interpolated the bands from 9669 irreducible k-points. The sums over the Fermi surface are at 300 K, without spin–orbit coupling. The plasma frequency is Drude's, unscreened. All electrons are taken to have one mean free path λ, which isn't calculated. Correlations that make electrons heavier are left out."], "values": {"plasma_frequency_eV": 3.84, "rms_fermi_velocity_1e5_m_per_s": 5.89, "resistivity_times_mean_free_path_1e-16_ohm_m2": 20.6, "lowest_plasma_frequency_eV": 3.7, "highest_plasma_frequency_eV": 4.1, "resistivity_times_mean_free_path_along_best_axis_1e-16_ohm_m2": 18.6, "resistivity_times_mean_free_path_along_worst_axis_1e-16_ohm_m2": 21.7}, "structure": {"cell": {"a": 10.047, "b": 5.802, "c": 13.216, "beta": 104.69}, "sites": [["Ti", "8f", 0.0537, 0.082, 0.9158], ["Ta", "8f", 0.1106, 0.4134, 0.0823], ["Ta", "8f", 0.2242, 0.418, 0.4178], ["C", "4c", 0.25, 0.25, 0], ["C", "8f", 0.0823, 0.2468, 0.5], ["Sb", "4e", 0, 0.5879, 0.25], ["Sb", "8f", 0.1643, 0.0808, 0.2501]], "relaxed_in": "r²SCAN", "starting_structure": "a calculated one from the Open Quantum Materials Database"}, "ground_state": {"method": "r²SCAN", "program": "dft", "energy_above_hull_meV_per_atom": 99, "magnetic_order": "none"}, "notes_on_the_results": {"notes": ["The plasma frequency is 4.10 eV at 15° from the normal to the ab plane and 3.70 across that direction, with a root mean square of 3.84. On their own k-mesh, these sums have 0.25 states per eV and atom at the Fermi level.", "The resistivity times λ is 18.6 × 10⁻¹⁶ Ω m² at 16° from the normal to the ab plane and 21.7 across that direction, with a harmonic mean of 20.6."]}, "run_times": {"this_property": ["r²SCAN single point with band energies, 24 runs (24 atoms, 144 k-points): from 41 s (bands at 159 k-points) to 3.7 min (bands at 967 k-points) on 16 vCPUs, summing to 51 min.", "BoltzTraP2, band interpolation and Boltzmann transport, 4 runs (24 atoms, 10 bands): from 5 s (57 irreducible k-points) to 8 s (1,248 irreducible k-points) on 4 vCPUs (AMD EPYC), summing to 23 s.", "BoltzTraP2, band interpolation and Boltzmann transport, 2 runs (24 atoms, 10 bands): 32 s (3,441 irreducible k-points) and 5.2 min (9,669 irreducible k-points) on 32 vCPUs (AMD EPYC).", "Together these used 17 vCPU-hours."]}}